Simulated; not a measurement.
{"formula": "BiOCl", "space_group": "P4/nmm", "property": "spin–orbit splittings at the band edges", "method": {"name": "r²SCAN with spin–orbit coupling", "program": "dft", "known_error": "In our tests on 11 semiconductors with no atom heavier than tellurium, r²SCAN's split-off energies were typically 5% under the measured ones (in Carrier and Wei, arXiv:cond-mat/0403409), while its gaps are usually too narrow, and its spin splittings have had only one test against measurement (Sakano et al., arXiv:1205.3005)."}, "notes": ["The bands, and so the gap, were made self-consistent with spin–orbit coupling, with no atom moved.", "The crystal has an inversion, which with time reversal keeps every level twofold, so no band's spins are split.", "Coordinates of k are in the reciprocal axes of the conventional cell.", "The remaining notes are on the crystal's structure and ground state.", "Without spin–orbit coupling, a wide gap in r²SCAN+rVV10 of an oxide of Bi is typically within about 10% of the measured edge of absorption.", "With spin–orbit coupling a gap in r²SCAN+rVV10 is usually too narrow, so it needn't be nearer the real one than the gap without."], "structure": {"origin_choice": 2, "cell": {"a": 3.887, "c": 7.377}, "sites": [["Bi", "2c", 0.25, 0.25, 0.17], ["O", "2a", 0.75, 0.25, 0], ["Cl", "2c", 0.25, 0.25, 0.6492]], "relaxed_in": "r²SCAN+rVV10", "starting_structure": "a measured one from the Crystallography Open Database"}, "values": {"r²SCAN_gap_without_the_coupling_eV": 3.02, "r²SCAN_gap_with_the_coupling_eV": 2.68, "valence_top_at": "near k = (0.42, 0, 0.5)", "conduction_bottom_at": "Z", "valence_spin_splitting_meV": 0, "valence_spin_splitting_coefficient_α_eV_Å": 0, "conduction_spin_splitting_meV": 0, "conduction_spin_splitting_coefficient_α_eV_Å": 0}, "measured": ["The measured band gap is 3.46 eV, at an unstated temperature, taken here to be of the form with space group P4/nmm (quoted by Shi et al., Physical Review B, 2016).", "A measured gap includes the effects of vibrations and of spin–orbit coupling, which usually narrow it, and an optical one is lower again by the exciton's binding. Where the gap is indirect, a value that isn't said to be direct or indirect may be the lowest direct gap.", "Measured: band gap 3.46 eV (experimental value quoted from Springer Materials).", "Measured: band gap 3.3 eV (matlockite, indirect, approximate).", "Measured: band gap 3.2 eV (indirect)."], "ground_state": {"method": "r²SCAN+rVV10", "program": "dft", "energy_above_hull_meV_per_atom": 0, "magnetic_order": "none"}, "notes_on_the_results": {"notes": ["Without the coupling, neither edge is a threefold level that lies clear of the other bands, so no split-off energy is given."]}, "run_times": {"this_property": ["r²SCAN single point, 2 runs (6 atoms): 3 s (72 k-points) and 6 s (384 k-points) on 4 vCPUs (AMD EPYC).", "r²SCAN single point with band energies, 4 runs (6 atoms, 72 k-points): from 4 s (bands at 10 k-points) to 7 s (bands at 51 k-points) on 4 vCPUs (AMD EPYC), summing to 22 s.", "r²SCAN+SOC single point with band energies (6 atoms, 72 k-points, with a search for the band edges over many further k-points): 7 s on 16 vCPUs (AMD EPYC).", "Together these used 3.9 vCPU-minutes."]}}